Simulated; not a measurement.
{"formula": "Ce8Sb2S15", "space_group": "I4_1cd", "property": "a calculation that gave no result", "of": "relaxed structure and ground state", "method": {"name": "revPBE+D3", "program": "dft", "in_general": "The crystal is relaxed with density functional theory in a plane-wave PAW code, using revPBE+D3, with spin. That is revPBE, a GGA functional, with the D3(BJ) correction for dispersion forces. DFT starts from a learned potential's guess (PET-MAD or PET-OMat) where that lies near the starting structure, and from the starting structure too where the guess goes far. A few collinear magnetic orders are tried wherever a moment survives, and the relaxation keeps the starting symmetry unless such an order lowers it. All this is at 0 K, for perfectly ordered crystals, without zero-point energy, spin–orbit coupling or a Hubbard U."}, "notes": ["Its times may leave out other runs that it had begun."], "structure": {"relaxed_in": null, "starting_structure": "a measured one from the Crystallography Open Database", "before_relaxation": {"space_group": "I4_1cd", "cell": {"a": 15.787, "c": 19.799}, "sites": [["Ce", "16b", 0.0189, 0.1498, 0], ["Ce", "16b", 0.0196, 0.3455, 0.8804], ["Ce", "16b", 0.1383, 0.2067, 0.248], ["Ce", "16b", 0.1424, 0.3506, 0.0671], ["Sb", "16b", 0.1028, 0.2844, 0.6651], ["S", "8a", 0, 0, 0.0689], ["S", "16b", 0.0235, 0.1714, 0.3612], ["S", "16b", 0.0267, 0.3267, 0.5164], ["S", "16b", 0.0367, 0.3487, 0.1914], ["S", "16b", 0.038, 0.1475, 0.6945], ["S", "16b", 0.1569, 0.1666, 0.1011], ["S", "16b", 0.1589, 0.2464, 0.9411], ["S", "16b", 0.1606, 0.3267, 0.7778]]}}, "notes_on_the_results": {"notes": ["It was stopped before it finished."]}, "run_times": {"this_calculation": ["The learned potential PET-MAD, first guess at the structure, which DFT may not use (100 atoms): 19 s on 4 vCPUs (AMD EPYC).", "revPBE+D3 single point, with its SCF unconverged, 104 runs (100 atoms, spin-polarised): from 31 min (16 k-points, light settings) to 8.1 h (75 k-points) on 16 vCPUs, summing to 162 h.", "revPBE+D3 single point, 13 runs (100 atoms, spin-polarised): from 65 min to 7.7 h (both of those: 16 k-points, light settings) on 32 vCPUs, summing to 37 h.", "revPBE+D3 single point, 4 runs (100 atoms, 16 k-points, light settings): from 2.5 min to 1.9 h (spin-polarised) on 16 vCPUs, summing to 3.2 h.", "revPBE+D3 relaxation, with its SCF unconverged (100 atoms, 16 k-points, spin-polarised): 29 min on 16 vCPUs (AMD EPYC).", "revPBE+D3 relaxation (100 atoms, 16 k-points, spin-polarised, 9 steps): 4.8 h on 32 vCPUs (AMD EPYC).", "revPBE+D3 single point, out of memory, 37 runs (100 atoms, spin-polarised): from 1 s (75 k-points) to 3 s (16 k-points, light settings) on 32 vCPUs, summing to 71 s.", "revPBE+D3 single point, out of memory, 9 runs (100 atoms, 16 k-points, spin-polarised, light settings): 1 to 4 s each on 16 vCPUs, summing to 15 s.", "Together these used 4012 vCPU-hours."]}}